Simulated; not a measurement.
{"formula": "Pd8SnTe2", "space_group": "C2/m", "property": "relaxed structure and formation energy", "method": {"name": "r²SCAN", "program": "our DFT code", "known_error": "On alloys and other crystals with few anions or none in our tests, it missed measured formation enthalpies by 0.05 eV per atom and volumes by 1.5% on average. Its competing phases and elements may have used any of our builds. Put on one zero, their energies agreed within 0.13 meV per atom in nine of ten, but about one magnetic run in fifty ended in another state."}, "notes": ["A learned potential took the relaxation's first steps, and DFT finished it. No distortion of lower symmetry was looked for, except any that an order of spins or orbitals brings, so the crystal may be unstable against one.", "The values with spin–orbit coupling rest on a further run, with no atom moved. All the others leave it out. In our tests on six compounds, our DFT code and VASP differed by 0.01 eV per atom on average in the coupling's effect on the formation energy.", "The hull is built from a list of measured and predicted phases of these elements, in the same method. Most of those were relaxed by a learned potential and then loosely by DFT, which in a few left the potential's cell as it was.", "In our tests the cohesive energies of 22 transition metals missed by 0.4 eV per atom on average, and a compound carries its elements' errors in proportion.", "The states at the Fermi level are averaged over about 0.1 eV.", "A label such as Pd1 counts that element's sites, in the structure's order.", "The formation energy is relative to fcc Pd (ferromagnetic in r²SCAN, unlike the real metal; the moments lower that metal by about 10 meV per Pd atom), grey Sn and trigonal Te.", "Our list of phases has no other structure of this formula, so none was compared."], "values": {"formation_energy_eV_per_atom": -0.361, "energy_above_hull_meV_per_atom": 15, "cohesive_energy_eV_per_atom": 4.05, "band_gap_eV": 0.0, "states_at_fermi_level_per_eV_per_atom": 0.36, "unenhanced_sommerfeld_coefficient_mJ_per_K2_per_mol_of_atoms": 0.84, "density_g_per_cm3": 10.78, "volume_Å3_per_atom": 17.16, "magnetic_order": "none", "formation_energy_with_spin_orbit_eV_per_atom": -0.351, "band_gap_with_spin_orbit_eV": 0.0, "states_at_fermi_level_with_spin_orbit_per_eV_per_atom": 0.36, "dimensions_of_bonding": 3, "is_polar": false, "nearest_neighbours_Å": {"Pd–Te": 2.61, "Pd–Sn": 2.73}, "neighbours": {"Pd1": "2 Te at 2.70 Å, 1 Sn at 2.73 Å and 8 Pd at 2.78 to 3.03 Å", "Pd2": "3 Te (1 at 2.70 and 2 at 2.75 Å), 8 Pd at 2.85 to 3.17 Å and 1 Sn at 2.88 Å", "Pd3": "3 Te (1 at 2.76 and 2 at 3.18 Å), 7 Pd at 2.81 to 3.17 Å and 2 Sn at 2.94 Å [1 more Te at 3.78 Å]", "Pd4": "1 Te at 2.61 Å, 9 Pd at 2.78 to 3.03 Å and 2 Sn at 2.79 Å", "Sn": "12 Pd at 2.73 to 2.94 Å [cuboctahedron]", "Te": "9 Pd (7 at 2.61 to 2.76 and 2 at 3.18 Å)"}, "lowest_mixture_of_other_formulas": [{"formula": "Pd3Sn", "space_group": "Pm-3m", "share_of_atoms": 0.364, "formation_energy_eV_per_atom": -0.5, "structure_is_from": "the Materials Project"}, {"formula": "Pd3Te2", "space_group": "R32", "share_of_atoms": 0.325, "formation_energy_eV_per_atom": -0.398, "structure_is_from": "OQMD"}, {"formula": "Pd5Te", "space_group": "C2/m", "share_of_atoms": 0.312, "formation_energy_eV_per_atom": -0.208, "structure_is_by_analogy": true}], "energy_above_that_mixture_meV_per_atom": 15}, "structure": {"cell": {"a": 15.283, "b": 4.114, "c": 6.348, "beta": 108.93}, "sites": [["Pd", "4i", 0.0852, 0, 0.4505], ["Pd", "4i", 0.1774, 0, 0.9321], ["Pd", "4i", 0.3604, 0, 0.7998], ["Pd", "4i", 0.4633, 0, 0.2556], ["Sn", "2a", 0, 0, 0], ["Te", "4i", 0.3069, 0, 0.3401]], "relaxed_in": "r²SCAN", "before_relaxation": {"source": "a calculated one from the Alexandria database", "space_group": "C2/m", "cell": {"a": 15.239, "b": 4.156, "c": 6.4, "beta": 108.51}, "sites": [["Pd", "4i", 0.0865, 0, 0.4498], ["Pd", "4i", 0.1781, 0, 0.9278], ["Pd", "4i", 0.3583, 0, 0.8006], ["Pd", "4i", 0.4628, 0, 0.2573], ["Sn", "2a", 0, 0, 0], ["Te", "4i", 0.3041, 0, 0.3416]]}}, "notes_on_the_results": {"notes": ["Through its 2 Te, Pd1 shares edges with 2 Pd, and corners with 12 Pd (Pd–Te–Pd 64 to 160°). Through their 3 Te, Pd2 and Pd3 each share edges with 4 Pd, and corners with 16 Pd (Pd–Te–Pd 57 to 160°). Through its 1 Te, Pd4 shares corners with 8 Pd (Pd–Te–Pd 66 to 131°). That count leaves out Sn.", "The relaxed crystal is itself among the listed phases, one from Alexandria.", "No lower state came from starting with parallel spins."]}, "run_times": {"relaxation_and_ground_state": ["The learned potential PET-MAD, first guess at the structure, which DFT may not use (11 atoms): 11 s on 4 vCPUs (AMD EPYC).", "Our DFT code, r²SCAN single point, 2 runs (11 atoms): 15 s (200 k-points, light settings) and 18 s (48 k-points, spin-polarised) on 4 vCPUs (AMD EPYC).", "Our DFT code, r²SCAN single point, 3 runs (11 atoms): from 9 s (200 k-points, spin-polarised, light settings) to 16 s (512 k-points) on 16 vCPUs (AMD EPYC), summing to 36 s.", "Our DFT code, r²SCAN relaxation (11 atoms, 200 k-points, 5 steps): 16 s on 16 vCPUs (AMD EPYC).", "Our DFT code, r²SCAN single point with band energies (11 atoms, 240 k-points, bands at 348 k-points): 28 s on 16 vCPUs (AMD EPYC).", "Our DFT code, r²SCAN single point with density of states (11 atoms, 135 k-points, 1,080-point k-mesh for the density of states): 16 s on 16 vCPUs (AMD EPYC).", "Our DFT code, r²SCAN+SOC single point with density of states (11 atoms, 135 k-points, 1,080-point k-mesh for the density of states): 62 s on 16 vCPUs (AMD EPYC).", "Together these used 45 vCPU-minutes."]}}